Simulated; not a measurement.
{"subject": "A step of wet etching: the Si–N bond of Si(NH₂)₂F–NH₂, attacked in water by F⁻, with 3 further water molecules", "context": "The cluster is a free molecule that stands for one site of silicon nitride, with no lattice to hold it. The etchant is met in ammonium fluoride and buffered HF. Clusters and etchants are crossed systematically, so this needn't be a workable etch, and one step's rate isn't a film's etch rate.", "cluster_smiles": "N[Si:1](N)(F)[NH2:2]", "etchant_smiles": "[F-:3]", "numbered_atoms": "1 is the centre, 2 leaves it, and 3 or an atom like it attacks. Protons on N, O, S and halogens are free to move, so the names are of the starting forms.", "total_charge": -1, "method": {"search": "A learned potential (OrbMol-v2), with a correction for the solvent that we fitted to DFT, searched at random for the complexes, intermediates and saddles, with protons passing directly or by way of the other molecules. It kept only paths on which the named etchant breaks the named bond, though a water may bind the centre too, and which leave the cluster's other bonds whole. So an attack by another of the molecules, on another bond or on a capping group may be faster. Most of that search ran on a quicker network that we taught to copy the potential, which then refined the lowest. All structures are closed shells, so no path by way of radicals, or of the solid's own electrons and holes, was searched.", "structures_and_vibrations": "B3LYP-D4 in PySCF, in a C-PCM continuum of water with SMD's radii (but at least 2 Å for metals), then converged the lowest candidates, followed each saddle downhill to both its ends by relaxations in short steps, and gave the vibrations, by differences of its forces. Its basis is def2-SVP on H to F, and def2-TZVP on heavier atoms without the main groups' f functions, with diffuse functions on N, chalcogens and halogens. Every structure, vibration and energy here is from DFT or beyond. ", "energies": "Final energies are single points by PySCF, in the def2-TZVPD basis with density fitting, in SMD's continuum of water at 25 °C, with SMD18's radii for Br and I and at least 2 Å for each metal. Elements past Kr have def2's scalar-relativistic core potentials, and there is no other relativity, no spin–orbit coupling and no counterpoise correction. The second continuum is C-PCM, with 1.2 times the van der Waals radii (1.32 Å for H, and at least 2.4 Å for metals) and no surface tensions. The values in a vacuum are on the same structures. There most ions with two or more negative charges don't bind their last electrons, which only the basis holds in. CCSD(T) is a composite estimate of its basis limit in a vacuum, with ωB97M-V's solvation energy added: Hartree–Fock in quadruple zeta, MP2's correlation extrapolated from triple and quadruple zeta (both by PySCF), and Psi4's DLPNO-CCSD(T) less its local MP2 in triple zeta, with its normal cut-offs, but for a tight one on pairs and looser ones on triples. The bases are jun-cc-pV(n+d)Z for H, B to F and Al to Cl, cc-pwCVnZ for the d block, and aug-cc-pwCVnZ less its highest diffuse shell for the heavier p block, with core potentials from Cu on. The d block's outer cores and the heavier p block's d shells are correlated, and other cores are frozen. On 14 small reactions of ours, the local approximation was 0.014 eV (0.6% of their mean size) from canonical CCSD(T) on average, and at most 0.04 eV (3%), and bound every complex a little too weakly.", "charges_and_bond_orders": "Charges, Wiberg's bond orders (both in intrinsic atomic orbitals) and frontier levels are ωB97M-V's in SMD. Atoms are numbered by their lines in that point's own structure, and angles are in degrees.", "free_energies": "A free energy adds to each method's energy the zero-point and thermal terms of a rigid rotor and harmonic oscillator, with Grimme's free-rotor entropy for soft modes, at 1 mol/L. Each state is the lowest arrangement that was found for it, with no symmetry number or entropy of conformers, so values are for one bond. Changes of conformer and of hydrogen bonds, the moves of protons away from an intermediate's centre or within the reactants' and products' complexes, and a metal's uptake of water are all taken to be fast.", "barriers_and_rates": "The barrier is the largest rise in free energy along the path, from the separate reactants, their complex, or any intermediate that is reached before that rise's top. B3LYP-D4, with estimated thermal terms, judges which minima off the path are so reached. But where such a minimum seemed deep enough to raise the barrier, and its way in lay within about 30 kJ/mol of that top, ωB97M-V at 25 °C settles it for all methods. Every method's barrier is along the path that is lowest by ωB97M-V, which needn't be its own lowest. Rates are Eyring's, with no tunnelling or recrossing. The continuum is that of pure water at 25 °C at every temperature, which is a rough stand-in for a hot or concentrated bath, and its own entropy is counted in the energy. Bringing molecules together costs a gas's entropy here, so a barrier from the separate reactants probably grows too fast with temperature, by roughly 15 kJ/mol in 100 K, and these rates give no reliable activation energy."}, "known_errors": "These calculations missed their check against measurements, in every method. On 31 measured rates of molecules in water, ωB97M-V's barriers are 13 kJ/mol (17%) off on average, which is over a hundredfold in rate. It orders 49 of 53 clearly different pairs of molecules' rates rightly, but its differences are about as far off as the measured ones are large. Against 19 etch rates of Si, Ge and their compounds, each taken as one site's barrier, it's 27 kJ/mol (30%) off, and orders only 16 of 21 clear pairs rightly, so it doesn't predict selectivities. Its 22 activation energies are 30 kJ/mol (51%) too low on average. No molecule tested an oxidation, fluoride's attack on Si, or any bond of Si or Ge but Si–O, and nothing tested HfO₂, ZrO₂, a low-k film or any III–V compound but AlN. For Si–N bonds, ωB97M-V's barriers are 38 kJ/mol (40%) too low on average against six etch rates of silicon nitride, and they wrongly make it faster than silica in dilute HF. In our own tests, three new searches in place of the one, with an earlier and less thorough way of following them up, moved 102 barriers by 4 kJ/mol (6%) on average, 13 of them by over 10, and by at most 26. Converging and vibrating the structures again in a triple-zeta basis on every atom moved 21 smaller cases' barriers by 1.2 kJ/mol (1.4%) on average, and by at most 4. The forces leave out the grid's response. Adding it, on a finer grid, moved 34 structures' free energies by 0.3 kJ/mol on average (0.4% of a typical barrier), and by at most 3.", "separate_reactants": {"about": "The zero of every level is the cluster alone at 1 mol/L, and the etchant together with its waters at 1 mol/L, each in the continuum.", "cluster": {"centre": "Si2", "centre's_charge": 1.85, "centre's_neighbours": [{"atoms": "Si2–N4", "group": "NH₂, which leaves", "length_ang": 1.7, "bond_order": 0.83, "charge": -1.06, "hydrogen_bonds_accepted": 0}, {"atoms": "Si2–N1", "group": "NH₂", "length_ang": 1.697, "bond_order": 0.84, "charge": -1.06, "hydrogen_bonds_accepted": 0, "angle_from_the_leaving_atom": 112}, {"atoms": "Si2–N3", "group": "NH₂", "length_ang": 1.704, "bond_order": 0.82, "charge": -1.07, "hydrogen_bonds_accepted": 0, "angle_from_the_leaving_atom": 115}, {"atoms": "Si2–F5", "group": "F", "length_ang": 1.645, "bond_order": 0.57, "charge": -0.61, "hydrogen_bonds_accepted": 0, "angle_from_the_leaving_atom": 101}], "highest_filled_eV": -9.662, "lowest_empty_eV": 0.86}, "etchant_with_its_waters": {"molecules": "F⁻ + 3 H₂O", "highest_filled_eV": -11.043, "imaginary_modes_counted_as_real_per_cm": ["44i"]}}, "mechanism": "associative: the centre takes a new group, and the bond breaks afterwards", "lowest_path_found": [{"point": "the reactants' complex", "molecules": "SiH₆N₃F + F⁻ + 3 H₂O", "free_energy_at_25_C_kJ_per_mol": {"ωB97M-V": 37.0, "PBE0-D3(BJ)": 30.8, "r²SCAN-D4": 29.0, "LC-ωPBE-D3(BJ)": 38.5, "CCSD(T)": 40.3, "ωB97M-V in C-PCM": 44.4}, "energy_without_thermal_terms_by_ωB97M-V_kJ_per_mol": -42.6, "centre": "Si2", "centre's_charge": 1.86, "centre's_neighbours": [{"atoms": "Si2–N5", "group": "NH₂, which leaves", "length_ang": 1.709, "bond_order": 0.81, "charge": -1.04, "hydrogen_bonds_accepted": 1}, {"atoms": "Si2–N1", "group": "NH₂", "length_ang": 1.709, "bond_order": 0.81, "charge": -1.04, "hydrogen_bonds_accepted": 1, "angle_from_the_leaving_atom": 110}, {"atoms": "Si2–N3", "group": "NH₂", "length_ang": 1.709, "bond_order": 0.81, "charge": -1.04, "hydrogen_bonds_accepted": 1, "angle_from_the_leaving_atom": 110}, {"atoms": "Si2–F4", "group": "F", "length_ang": 1.637, "bond_order": 0.6, "charge": -0.6, "hydrogen_bonds_accepted": 0, "angle_from_the_leaving_atom": 109}]}, {"point": "saddle 1", "what": "Between the two ends of its descents, Si2–O9 forms.", "unstable_mode_per_cm": "74i", "that_mode_mostly_changes": ["Si2–O9"], "free_energy_at_25_C_kJ_per_mol": {"ωB97M-V": 67.5, "PBE0-D3(BJ)": 66.4, "r²SCAN-D4": 60.4, "LC-ωPBE-D3(BJ)": 73.1, "CCSD(T)": 72.5, "ωB97M-V in C-PCM": 66.2}, "energy_without_thermal_terms_by_ωB97M-V_kJ_per_mol": -9.5, "centre": "Si2", "centre's_charge": 1.85, "centre's_neighbours": [{"atoms": "Si2–N5", "group": "NH₂, which leaves", "length_ang": 1.709, "bond_order": 0.82, "charge": -1.06, "hydrogen_bonds_accepted": 0}, {"atoms": "Si2–N1", "group": "NH₂", "length_ang": 1.731, "bond_order": 0.77, "charge": -1.02, "hydrogen_bonds_accepted": 1, "angle_from_the_leaving_atom": 117}, {"atoms": "Si2–N3", "group": "NH₂", "length_ang": 1.73, "bond_order": 0.76, "charge": -1.02, "hydrogen_bonds_accepted": 1, "angle_from_the_leaving_atom": 121}, {"atoms": "Si2–F4", "group": "F", "length_ang": 1.646, "bond_order": 0.58, "charge": -0.61, "hydrogen_bonds_accepted": 0, "angle_from_the_leaving_atom": 101}, {"atoms": "Si2–O9", "group": "OH₂", "length_ang": 2.68, "bond_order": 0.1, "charge": -0.82, "hydrogen_bonds_accepted": 0, "angle_from_the_leaving_atom": 77}]}, {"point": "intermediate 1", "what": "an adduct", "molecules": "SiH₈N₃OF + F⁻ + 2 H₂O", "free_energy_at_25_C_kJ_per_mol": {"ωB97M-V": 54.8, "PBE0-D3(BJ)": 51.9, "r²SCAN-D4": 45.4, "LC-ωPBE-D3(BJ)": 55.0, "CCSD(T)": 58.7, "ωB97M-V in C-PCM": 54.5}, "energy_without_thermal_terms_by_ωB97M-V_kJ_per_mol": -22.4, "centre": "Si2", "centre's_charge": 1.79, "centre's_neighbours": [{"atoms": "Si2–N5", "group": "NH₂, which leaves", "length_ang": 1.726, "bond_order": 0.8, "charge": -1.05, "hydrogen_bonds_accepted": 0}, {"atoms": "Si2–N1", "group": "NH₂", "length_ang": 1.756, "bond_order": 0.72, "charge": -1.02, "hydrogen_bonds_accepted": 1, "angle_from_the_leaving_atom": 121}, {"atoms": "Si2–N3", "group": "NH₂", "length_ang": 1.759, "bond_order": 0.72, "charge": -1.01, "hydrogen_bonds_accepted": 1, "angle_from_the_leaving_atom": 121}, {"atoms": "Si2–F4", "group": "F", "length_ang": 1.718, "bond_order": 0.48, "charge": -0.66, "hydrogen_bonds_accepted": 0, "angle_from_the_leaving_atom": 92}, {"atoms": "Si2–O9", "group": "OH₂", "length_ang": 1.939, "bond_order": 0.38, "charge": -0.76, "hydrogen_bonds_accepted": 0, "angle_from_the_leaving_atom": 87}]}, {"point": "saddle 2", "what": "Between the two ends of its descents, H10 moves from O9 to N1 and H14 moves from O8 to F6.", "unstable_mode_per_cm": "782i", "that_mode_mostly_changes": ["O9–H10", "N1–H10"], "free_energy_at_25_C_kJ_per_mol": {"ωB97M-V": 74.7, "PBE0-D3(BJ)": 64.1, "r²SCAN-D4": 53.8, "LC-ωPBE-D3(BJ)": 71.3, "CCSD(T)": 79.9, "ωB97M-V in C-PCM": 67.4}, "energy_without_thermal_terms_by_ωB97M-V_kJ_per_mol": 8.7, "centre": "Si2", "centre's_charge": 1.8, "centre's_neighbours": [{"atoms": "Si2–N5", "group": "NH₂, which leaves", "length_ang": 1.726, "bond_order": 0.8, "charge": -1.05, "hydrogen_bonds_accepted": 0}, {"atoms": "Si2–N1", "group": "NH₃", "length_ang": 1.836, "bond_order": 0.56, "charge": -0.87, "hydrogen_bonds_accepted": 0, "angle_from_the_leaving_atom": 116}, {"atoms": "Si2–N3", "group": "NH₂", "length_ang": 1.727, "bond_order": 0.8, "charge": -1.05, "hydrogen_bonds_accepted": 0, "angle_from_the_leaving_atom": 129}, {"atoms": "Si2–F4", "group": "F", "length_ang": 1.744, "bond_order": 0.46, "charge": -0.68, "hydrogen_bonds_accepted": 0, "angle_from_the_leaving_atom": 91}, {"atoms": "Si2–O8", "group": "OH", "length_ang": 1.813, "bond_order": 0.48, "charge": -0.85, "hydrogen_bonds_accepted": 1, "angle_from_the_leaving_atom": 90}], "other_changing_bonds": [{"atoms": "N1–H10", "length_ang": 1.218, "bond_order": 0.51}, {"atoms": "F6–H14", "length_ang": 1.082, "bond_order": 0.46}, {"atoms": "O8–H14", "length_ang": 1.281, "bond_order": 0.36}, {"atoms": "O9–H10", "length_ang": 1.311, "bond_order": 0.35}]}, {"point": "intermediate 2", "what": "an adduct", "molecules": "SiH₈N₃OF + F⁻ + 2 H₂O", "free_energy_at_25_C_kJ_per_mol": {"ωB97M-V": -8.1, "PBE0-D3(BJ)": -8.0, "r²SCAN-D4": -16.8, "LC-ωPBE-D3(BJ)": -6.0, "CCSD(T)": -7.4, "ωB97M-V in C-PCM": -4.4}, "energy_without_thermal_terms_by_ωB97M-V_kJ_per_mol": -91.2, "note": "It's the same molecule as intermediate 3, but for its conformer and any protons away from the centre, with a like group named as the one that leaves. So no saddle need be crossed between them.", "centre": "Si2", "centre's_charge": 1.81, "centre's_neighbours": [{"atoms": "Si2–N5", "group": "NH₂, which leaves", "length_ang": 1.756, "bond_order": 0.72, "charge": -1.02, "hydrogen_bonds_accepted": 1}, {"atoms": "Si2–N1", "group": "NH₃", "length_ang": 2.048, "bond_order": 0.38, "charge": -0.78, "hydrogen_bonds_accepted": 0, "angle_from_the_leaving_atom": 87}, {"atoms": "Si2–N3", "group": "NH₂", "length_ang": 1.724, "bond_order": 0.8, "charge": -1.05, "hydrogen_bonds_accepted": 0, "angle_from_the_leaving_atom": 125}, {"atoms": "Si2–F4", "group": "F", "length_ang": 1.713, "bond_order": 0.49, "charge": -0.66, "hydrogen_bonds_accepted": 0, "angle_from_the_leaving_atom": 93}, {"atoms": "Si2–O8", "group": "OH", "length_ang": 1.674, "bond_order": 0.71, "charge": -0.96, "hydrogen_bonds_accepted": 0, "angle_from_the_leaving_atom": 115}]}, {"point": "intermediate 3", "what": "an adduct", "molecules": "SiH₈N₃OF + F⁻ + 2 H₂O", "free_energy_at_25_C_kJ_per_mol": {"ωB97M-V": -3.5, "PBE0-D3(BJ)": -3.3, "r²SCAN-D4": -13.0, "LC-ωPBE-D3(BJ)": -0.9, "CCSD(T)": -1.3, "ωB97M-V in C-PCM": 1.1}, "energy_without_thermal_terms_by_ωB97M-V_kJ_per_mol": -91.3, "note": "It's the same molecule as intermediate 2, but for its conformer and any protons away from the centre, with a like group named as the one that leaves. So no saddle need be crossed between them.", "centre": "Si2", "centre's_charge": 1.8, "centre's_neighbours": [{"atoms": "Si2–N5", "group": "NH₃, which leaves", "length_ang": 2.029, "bond_order": 0.38, "charge": -0.77, "hydrogen_bonds_accepted": 0}, {"atoms": "Si2–N1", "group": "NH₂", "length_ang": 1.721, "bond_order": 0.81, "charge": -1.05, "hydrogen_bonds_accepted": 0, "angle_from_the_leaving_atom": 88}, {"atoms": "Si2–N3", "group": "NH₂", "length_ang": 1.751, "bond_order": 0.73, "charge": -1.02, "hydrogen_bonds_accepted": 1, "angle_from_the_leaving_atom": 88}, {"atoms": "Si2–F4", "group": "F", "length_ang": 1.733, "bond_order": 0.47, "charge": -0.63, "hydrogen_bonds_accepted": 1, "angle_from_the_leaving_atom": 178}, {"atoms": "Si2–O9", "group": "OH", "length_ang": 1.667, "bond_order": 0.71, "charge": -0.97, "hydrogen_bonds_accepted": 0, "angle_from_the_leaving_atom": 87}], "imaginary_modes_counted_as_real_per_cm": ["4i"]}, {"point": "saddle 3", "what": "Between the two ends of its descents, Si2–F6 forms.", "unstable_mode_per_cm": "165i", "that_mode_mostly_changes": ["Si2–F6"], "free_energy_at_25_C_kJ_per_mol": {"ωB97M-V": 72.6, "PBE0-D3(BJ)": 81.0, "r²SCAN-D4": 65.9, "LC-ωPBE-D3(BJ)": 81.0, "CCSD(T)": 79.3, "ωB97M-V in C-PCM": 78.3}, "energy_without_thermal_terms_by_ωB97M-V_kJ_per_mol": -16.0, "centre": "Si2", "centre's_charge": 1.8, "centre's_neighbours": [{"atoms": "Si2–N5", "group": "NH₃, which leaves", "length_ang": 1.993, "bond_order": 0.4, "charge": -0.76, "hydrogen_bonds_accepted": 0}, {"atoms": "Si2–N1", "group": "NH₂", "length_ang": 1.762, "bond_order": 0.72, "charge": -1.07, "hydrogen_bonds_accepted": 0, "angle_from_the_leaving_atom": 96}, {"atoms": "Si2–N3", "group": "NH₂", "length_ang": 1.806, "bond_order": 0.67, "charge": -1.0, "hydrogen_bonds_accepted": 1, "angle_from_the_leaving_atom": 86}, {"atoms": "Si2–F4", "group": "F", "length_ang": 1.72, "bond_order": 0.5, "charge": -0.64, "hydrogen_bonds_accepted": 0, "angle_from_the_leaving_atom": 160}, {"atoms": "Si2–F6", "group": "F", "length_ang": 2.29, "bond_order": 0.19, "charge": -0.69, "hydrogen_bonds_accepted": 2, "angle_from_the_leaving_atom": 78}, {"atoms": "Si2–O9", "group": "OH", "length_ang": 1.728, "bond_order": 0.64, "charge": -0.95, "hydrogen_bonds_accepted": 0, "angle_from_the_leaving_atom": 87}]}, {"point": "intermediate 4", "what": "an adduct", "molecules": "SiH₈N₃OF₂⁻ + 2 H₂O", "free_energy_at_25_C_kJ_per_mol": {"ωB97M-V": 35.2, "PBE0-D3(BJ)": 37.5, "r²SCAN-D4": 23.8, "LC-ωPBE-D3(BJ)": 40.9, "CCSD(T)": 38.7, "ωB97M-V in C-PCM": 39.2}, "energy_without_thermal_terms_by_ωB97M-V_kJ_per_mol": -56.6, "note": "It's the same molecule as intermediate 5, but for its conformer and any protons away from the centre, with a like group named as the one that leaves. So no saddle need be crossed between them.", "centre": "Si2", "centre's_charge": 1.82, "centre's_neighbours": [{"atoms": "Si2–N5", "group": "NH₃, which leaves", "length_ang": 2.029, "bond_order": 0.39, "charge": -0.75, "hydrogen_bonds_accepted": 0}, {"atoms": "Si2–N1", "group": "NH₂", "length_ang": 1.847, "bond_order": 0.6, "charge": -1.01, "hydrogen_bonds_accepted": 1, "angle_from_the_leaving_atom": 88}, {"atoms": "Si2–N3", "group": "NH₂", "length_ang": 1.835, "bond_order": 0.6, "charge": -0.98, "hydrogen_bonds_accepted": 1, "angle_from_the_leaving_atom": 91}, {"atoms": "Si2–F4", "group": "F", "length_ang": 1.757, "bond_order": 0.46, "charge": -0.67, "hydrogen_bonds_accepted": 0, "angle_from_the_leaving_atom": 84}, {"atoms": "Si2–F6", "group": "F", "length_ang": 1.751, "bond_order": 0.46, "charge": -0.68, "hydrogen_bonds_accepted": 0, "angle_from_the_leaving_atom": 82}, {"atoms": "Si2–O8", "group": "OH", "length_ang": 1.764, "bond_order": 0.59, "charge": -0.97, "hydrogen_bonds_accepted": 0, "angle_from_the_leaving_atom": 173}]}, {"point": "saddle 4", "what": "Between the two ends of its descents, Si2–N5 breaks.", "unstable_mode_per_cm": "85i", "that_mode_mostly_changes": ["Si2–N5"], "free_energy_at_25_C_kJ_per_mol": {"ωB97M-V": 39.9, "PBE0-D3(BJ)": 45.0, "r²SCAN-D4": 30.7, "LC-ωPBE-D3(BJ)": 51.5, "CCSD(T)": 41.6, "ωB97M-V in C-PCM": 37.1}, "energy_without_thermal_terms_by_ωB97M-V_kJ_per_mol": -37.4, "centre": "Si2", "centre's_charge": 1.85, "centre's_neighbours": [{"atoms": "Si2–N5", "group": "NH₃, which leaves", "length_ang": 2.904, "bond_order": 0.09, "charge": -0.84, "hydrogen_bonds_accepted": 0}, {"atoms": "Si2–N1", "group": "NH₂", "length_ang": 1.815, "bond_order": 0.65, "charge": -1.01, "hydrogen_bonds_accepted": 1, "angle_from_the_leaving_atom": 86}, {"atoms": "Si2–N3", "group": "NH₂", "length_ang": 1.801, "bond_order": 0.66, "charge": -0.99, "hydrogen_bonds_accepted": 1, "angle_from_the_leaving_atom": 80}, {"atoms": "Si2–F4", "group": "F", "length_ang": 1.722, "bond_order": 0.5, "charge": -0.66, "hydrogen_bonds_accepted": 0, "angle_from_the_leaving_atom": 81}, {"atoms": "Si2–F6", "group": "F", "length_ang": 1.71, "bond_order": 0.52, "charge": -0.65, "hydrogen_bonds_accepted": 0, "angle_from_the_leaving_atom": 74}, {"atoms": "Si2–O8", "group": "OH", "length_ang": 1.703, "bond_order": 0.65, "charge": -0.95, "hydrogen_bonds_accepted": 0, "angle_from_the_leaving_atom": 171}]}, {"point": "the products' complex", "molecules": "SiH₅N₂OF₂⁻ + NH₃ + 2 H₂O", "free_energy_at_25_C_kJ_per_mol": {"ωB97M-V": -26.7, "PBE0-D3(BJ)": -22.6, "r²SCAN-D4": -35.0, "LC-ωPBE-D3(BJ)": -17.7, "CCSD(T)": -27.7, "ωB97M-V in C-PCM": -33.5}, "energy_without_thermal_terms_by_ωB97M-V_kJ_per_mol": -104.9, "centre": "Si2", "centre's_charge": 1.86, "centre's_neighbours": [{"atoms": "Si2–N5", "group": "NH₃, which leaves", "length_ang": 3.944, "bond_order": 0, "charge": -0.84, "hydrogen_bonds_accepted": 1}, {"atoms": "Si2–N1", "group": "NH₂", "length_ang": 1.733, "bond_order": 0.78, "charge": -1.05, "hydrogen_bonds_accepted": 0}, {"atoms": "Si2–N3", "group": "NH₂", "length_ang": 1.764, "bond_order": 0.7, "charge": -1.02, "hydrogen_bonds_accepted": 1}, {"atoms": "Si2–F4", "group": "F", "length_ang": 1.748, "bond_order": 0.45, "charge": -0.68, "hydrogen_bonds_accepted": 0}, {"atoms": "Si2–F6", "group": "F", "length_ang": 1.742, "bond_order": 0.45, "charge": -0.68, "hydrogen_bonds_accepted": 0}, {"atoms": "Si2–O8", "group": "OH", "length_ang": 1.69, "bond_order": 0.67, "charge": -0.91, "hydrogen_bonds_accepted": 1}]}], "barrier": {"at_25_C_kJ_per_mol": {"ωB97M-V": 80.7, "PBE0-D3(BJ)": 89.0, "r²SCAN-D4": 82.7, "LC-ωPBE-D3(BJ)": 87.0, "CCSD(T)": 86.7, "ωB97M-V in C-PCM": 82.6}, "range_over_the_methods_kJ_per_mol": 8.3, "that_range_as_percent_of_ωB97M-V's_barrier": 10, "by_ωB97M-V_it_runs": "from intermediate 2 to saddle 3", "its_parts_by_ωB97M-V_kJ_per_mol": {"energy_in_a_vacuum": 59.4, "the_continuum": 15.8, "zero_point_energy": -1.4, "thermal_enthalpy": -2.7, "minus_T_times_entropy": 9.6}, "the_same_rise_by_the_structures'_B3LYP-D4_kJ_per_mol": 90.1}, "rates": [{"celsius": 25, "barrier_by_ωB97M-V_kJ_per_mol": 80.7, "log10_of_the_rate_per_second_with_1_mol_per_L_of_etchant": {"ωB97M-V": -1.3, "PBE0-D3(BJ)": -2.8, "r²SCAN-D4": -1.7, "LC-ωPBE-D3(BJ)": -2.4, "CCSD(T)": -2.4, "ωB97M-V in C-PCM": -1.7}}, {"celsius": 80, "barrier_by_ωB97M-V_kJ_per_mol": 87.5, "log10_of_the_rate_per_second_with_1_mol_per_L_of_etchant": {"ωB97M-V": -0.1, "PBE0-D3(BJ)": -1.0, "r²SCAN-D4": 0.4, "LC-ωPBE-D3(BJ)": -1.0, "CCSD(T)": -0.8, "ωB97M-V in C-PCM": -0.6}}], "another_path": {"mechanism": "associative: the centre takes a new group, and the bond breaks afterwards", "points": ["the reactants' complex", "saddle 1", "intermediate 1", "saddle 2", "intermediate 2", {"point": "saddle 5", "what": "Between the two ends of its descents, Si2–F6 forms.", "unstable_mode_per_cm": "165i", "that_mode_mostly_changes": ["Si2–F6"], "free_energy_at_25_C_kJ_per_mol": {"ωB97M-V": 73.3, "PBE0-D3(BJ)": 81.3, "r²SCAN-D4": 66.2, "LC-ωPBE-D3(BJ)": 81.3, "CCSD(T)": 79.4, "ωB97M-V in C-PCM": 80.0}, "energy_without_thermal_terms_by_ωB97M-V_kJ_per_mol": -13.8, "centre": "Si2", "centre's_charge": 1.8, "centre's_neighbours": [{"atoms": "Si2–N5", "group": "NH₂, which leaves", "length_ang": 1.805, "bond_order": 0.66, "charge": -1.0, "hydrogen_bonds_accepted": 1}, {"atoms": "Si2–N1", "group": "NH₂", "length_ang": 1.776, "bond_order": 0.7, "charge": -1.08, "hydrogen_bonds_accepted": 0, "angle_from_the_leaving_atom": 100}, {"atoms": "Si2–N3", "group": "NH₃", "length_ang": 1.967, "bond_order": 0.43, "charge": -0.75, "hydrogen_bonds_accepted": 0, "angle_from_the_leaving_atom": 88}, {"atoms": "Si2–F4", "group": "F", "length_ang": 1.722, "bond_order": 0.49, "charge": -0.64, "hydrogen_bonds_accepted": 0, "angle_from_the_leaving_atom": 166}, {"atoms": "Si2–F6", "group": "F", "length_ang": 2.283, "bond_order": 0.2, "charge": -0.69, "hydrogen_bonds_accepted": 2, "angle_from_the_leaving_atom": 88}, {"atoms": "Si2–O9", "group": "OH", "length_ang": 1.726, "bond_order": 0.64, "charge": -0.94, "hydrogen_bonds_accepted": 0, "angle_from_the_leaving_atom": 91}]}, {"point": "intermediate 5", "what": "an adduct", "molecules": "SiH₈N₃OF₂⁻ + 2 H₂O", "free_energy_at_25_C_kJ_per_mol": {"ωB97M-V": 35.4, "PBE0-D3(BJ)": 37.8, "r²SCAN-D4": 23.8, "LC-ωPBE-D3(BJ)": 41.2, "CCSD(T)": 38.5, "ωB97M-V in C-PCM": 38.7}, "energy_without_thermal_terms_by_ωB97M-V_kJ_per_mol": -56.2, "note": "It's the same molecule as intermediate 4, but for its conformer and any protons away from the centre, with a like group named as the one that leaves. So no saddle need be crossed between them.", "centre": "Si2", "centre's_charge": 1.82, "centre's_neighbours": [{"atoms": "Si2–N5", "group": "NH₂, which leaves", "length_ang": 1.838, "bond_order": 0.6, "charge": -0.98, "hydrogen_bonds_accepted": 1}, {"atoms": "Si2–N1", "group": "NH₃", "length_ang": 2.03, "bond_order": 0.39, "charge": -0.75, "hydrogen_bonds_accepted": 0, "angle_from_the_leaving_atom": 92}, {"atoms": "Si2–N3", "group": "NH₂", "length_ang": 1.844, "bond_order": 0.6, "charge": -1.01, "hydrogen_bonds_accepted": 1, "angle_from_the_leaving_atom": 91}, {"atoms": "Si2–F4", "group": "F", "length_ang": 1.751, "bond_order": 0.46, "charge": -0.67, "hydrogen_bonds_accepted": 0, "angle_from_the_leaving_atom": 89}, {"atoms": "Si2–F6", "group": "F", "length_ang": 1.756, "bond_order": 0.46, "charge": -0.67, "hydrogen_bonds_accepted": 0, "angle_from_the_leaving_atom": 174}, {"atoms": "Si2–O8", "group": "OH", "length_ang": 1.764, "bond_order": 0.59, "charge": -0.97, "hydrogen_bonds_accepted": 0, "angle_from_the_leaving_atom": 94}]}, "intermediate 4", "saddle 4", "the products' complex"], "barrier_at_25_C_kJ_per_mol": {"ωB97M-V": 81.3, "PBE0-D3(BJ)": 89.3, "r²SCAN-D4": 83.0, "LC-ωPBE-D3(BJ)": 87.3, "CCSD(T)": 86.8, "ωB97M-V in C-PCM": 84.4}}, "net_reaction": {"about": "That bond's reaction with the neutral reagent, between separate molecules in the continuum with no explicit water, each at 1 mol/L but for water, which is pure. Against eight measured equilibria, ωB97M-V's net reactions are 28 kJ/mol (109%) too favourable for the four in which HF replaces a borate's OH, and 6 (47%) off on average for the rest. Against the NBS tables (Wagman et al., J. Phys. Chem. Ref. Data 11, Suppl. 2, 1982), ωB97M-V in SMD hydrates a lone HF 14 kJ/mol (43%) too weakly, and a water 4 kJ/mol (16%) too strongly, which by itself makes the side with HF too high.", "smiles": "F + N[Si](N)(N)F >> N + N[Si](N)(F)F", "free_energy_at_25_C_kJ_per_mol": {"ωB97M-V": -84.9, "PBE0-D3(BJ)": -81.5, "r²SCAN-D4": -90.4, "LC-ωPBE-D3(BJ)": -81.0, "CCSD(T)": -86.1, "ωB97M-V in C-PCM": -86.8}, "energy_without_thermal_terms_by_ωB97M-V_kJ_per_mol": -87.7}, "other_saddles_or_held_points": {"about": "These are the structures' own B3LYP-D4 energies, with no thermal terms, above the reactants' complex. None is on the paths above.", "list": [{"between": ["intermediate 2", "an adduct"], "is_a_saddle": true, "energy_kJ_per_mol": 12.0, "changing_bonds_ang": ["N–H 1.25", "O–H 1.27"]}, {"between": ["intermediate 4", "an adduct"], "is_a_saddle": true, "energy_kJ_per_mol": 21.1, "changing_bonds_ang": ["N–H 1.35", "O–H 1.18"]}, {"between": ["intermediate 2", "an adduct"], "is_a_saddle": true, "energy_kJ_per_mol": 31.1, "changing_bonds_ang": ["N–H 1.27", "O–H 1.24", "O–H 1.81"]}, {"between": ["an adduct", "an adduct"], "is_a_saddle": true, "energy_kJ_per_mol": 32.8, "changing_bonds_ang": ["O–H 1.25", "O–H 1.18"]}, {"between": ["an adduct", "an adduct"], "is_a_saddle": true, "energy_kJ_per_mol": 56.4, "changing_bonds_ang": ["Si–F 2.39"]}, {"between": ["intermediate 2", "an adduct"], "is_a_saddle": true, "energy_kJ_per_mol": 59.1, "changing_bonds_ang": ["Si–F 2.53"]}, {"between": ["intermediate 2", "an adduct"], "is_a_saddle": true, "energy_kJ_per_mol": 60.6, "changing_bonds_ang": ["Si–F 2.70"]}, {"between": ["an adduct", "an adduct"], "is_a_saddle": true, "energy_kJ_per_mol": 61.1, "changing_bonds_ang": ["Si–F 2.58"]}]}, "starts_in_the_search": 8271, "series": ["Si–NH₂, with NH₂ or F on the centre, in which what changes is the number of F groups on the centre", "Si(NH₂)₂F–NH₂ with each etchant"], "structures_ang": {"the separate cluster": ["N -1.068 -1.245 0.140", "Si -0.174 0.197 0.109", "N 1.310 -0.103 0.890", "N -0.053 0.845 -1.459", "F -0.991 1.392 0.891", "H -2.045 -1.271 -0.142", "H -0.846 -1.994 0.792", "H 2.080 0.554 0.775", "H 1.338 -0.533 1.813", "H 0.386 0.311 -2.205", "H 0.062 1.846 -1.604"], "the reactants' complex": ["N -1.463 1.301 -0.021", "Si -1.595 -0.400 0.081", "N -0.919 -1.134 -1.306", "F -3.182 -0.794 0.158", "N -0.822 -0.973 1.494", "F 2.817 0.710 -0.145", "O 0.986 2.002 -1.506", "O 1.943 -1.665 -0.829", "O 1.478 0.766 2.110", "H -1.236 1.809 0.834", "H -2.167 1.816 -0.549", "H -1.244 -2.062 -1.578", "H -0.803 -0.554 -2.137", "H -0.305 -1.850 1.427", "H -1.331 -0.941 2.378", "H 0.158 1.766 -1.034", "H 1.698 1.524 -1.003", "H 0.985 -1.507 -0.978", "H 2.300 -0.773 -0.573", "H 0.699 0.202 1.914", "H 2.003 0.757 1.265"], "saddle 1": ["N 0.780 1.083 0.804", "Si -0.825 1.062 0.157", "N -1.436 -0.551 0.016", "F -1.730 1.600 1.422", "N -1.195 2.239 -1.026", "F 1.421 -2.111 -1.454", "O -0.525 -2.158 2.189", "O 1.952 -1.517 1.007", "O 0.595 0.232 -1.959", "H 1.492 1.501 0.207", "H 0.845 1.513 1.728", "H -1.012 -1.133 -0.706", "H -2.451 -0.609 -0.084", "H -2.020 2.822 -0.890", "H -1.035 2.042 -2.009", "H -0.966 -1.596 1.502", "H 0.416 -2.088 1.911", "H 1.578 -0.600 1.003", "H 1.782 -1.818 0.066", "H 1.378 0.783 -2.102", "H 0.956 -0.698 -1.781"], "intermediate 1": ["N 0.844 0.239 1.021", "Si -0.717 0.414 0.235", "N -1.859 -0.910 0.425", "F -1.361 1.273 1.576", "N -1.027 1.723 -0.847", "F 1.743 0.420 -2.573", "O -0.550 -3.009 1.725", "O 2.622 1.880 -0.492", "O -0.016 -0.547 -1.297", "H 0.845 0.384 2.030", "H 1.390 -0.594 0.807", "H -2.184 -1.359 -0.431", "H -2.670 -0.696 1.005", "H -0.609 1.775 -1.770", "H -1.193 2.649 -0.463", "H -1.012 -2.244 1.273", "H 0.315 -2.651 1.974", "H 2.396 1.422 -1.336", "H 2.025 1.414 0.148", "H 0.803 -0.109 -1.885", "H 0.213 -1.473 -1.124"], "saddle 2": ["N 0.046 0.368 -1.638", "Si -0.913 -0.512 -0.342", "N -1.333 0.454 1.026", "F -2.374 -0.005 -1.149", "N -1.291 -2.166 -0.659", "F 0.720 -2.585 2.184", "O 2.303 1.105 1.011", "O 0.655 -1.020 0.416", "O 1.115 2.511 -0.832", "H 0.519 1.420 -1.249", "H -0.522 0.579 -2.461", "H 0.426 3.075 -0.449", "H -2.249 0.880 1.121", "H 0.676 -1.866 1.377", "H -0.773 -2.934 -0.245", "H -0.835 0.397 1.908", "H 1.254 -0.275 0.669", "H 2.094 1.466 1.885", "H -2.220 -2.444 -0.959", "H 0.845 -0.185 -1.961", "H 1.857 1.734 0.345"], "intermediate 2": ["N 0.432 -0.936 -0.400", "Si -1.234 -0.488 0.703", "N -1.268 -2.141 1.193", "F -2.631 -0.127 1.626", "N -1.942 0.146 -0.773", "F 1.591 1.645 0.068", "O -0.474 2.547 -1.352", "O -0.311 0.605 1.572", "O 3.934 0.583 0.335", "H 1.093 -1.502 0.139", "H 0.245 -1.450 -1.265", "H -2.946 0.313 -0.736", "H -0.698 -2.874 0.785", "H 0.935 -0.071 -0.641", "H -1.065 1.773 -1.171", "H -2.071 -2.514 1.690", "H 3.037 1.005 0.212", "H 0.455 1.006 1.091", "H -1.724 -0.320 -1.653", "H 0.350 2.305 -0.862", "H 4.292 0.497 -0.560"], "intermediate 3": ["N 1.911 1.642 0.476", "Si 0.557 0.608 0.233", "N -0.268 -0.323 1.466", "F 1.594 -0.734 -0.124", "N -0.634 2.180 0.711", "F -1.090 -1.568 -2.330", "O 1.065 -2.909 -1.771", "O -2.263 -1.834 0.029", "O -0.181 0.635 -1.261", "H 1.867 2.580 0.862", "H 2.858 1.276 0.460", "H -0.756 0.160 2.218", "H 0.261 -1.099 1.861", "H -0.510 2.948 0.046", "H -0.474 2.568 1.646", "H 1.423 -2.256 -1.141", "H 0.215 -2.469 -2.050", "H -1.620 -1.310 0.568", "H -1.622 1.917 0.661", "H -1.882 -1.783 -0.885", "H -0.452 -0.229 -1.676"], "saddle 3": ["N 1.590 1.554 1.203", "Si 0.714 0.327 0.291", "N -0.802 1.223 -0.109", "F 1.254 0.559 -1.326", "N -0.290 -0.422 1.841", "F -0.287 -1.524 -0.614", "O -2.780 -0.594 -0.658", "O 0.075 -1.301 -3.170", "O 1.882 -0.917 0.564", "H 2.595 1.419 1.303", "H 1.414 2.523 0.944", "H -1.145 1.790 0.669", "H -0.673 1.857 -0.898", "H 0.354 -0.690 2.588", "H -0.782 -1.267 1.538", "H -2.175 0.188 -0.468", "H -2.075 -1.272 -0.716", "H -0.088 -1.429 -2.194", "H -0.984 0.209 2.249", "H 0.629 -0.505 -3.170", "H 1.573 -1.727 0.133"], "intermediate 4": ["N -1.440 -0.259 -0.699", "Si -0.733 -0.184 1.005", "N 0.770 -1.093 0.473", "F -2.070 0.823 1.539", "N 0.123 1.584 0.495", "F 0.038 0.160 2.539", "O 0.252 0.556 -2.667", "O -1.530 -1.620 1.648", "O 2.571 0.175 -1.033", "H -1.691 -1.222 -0.935", "H -2.316 0.263 -0.764", "H 1.246 -1.511 1.274", "H 0.527 -1.874 -0.139", "H 1.105 1.617 0.774", "H -0.350 2.359 0.964", "H 1.127 0.450 -2.240", "H -0.401 0.240 -1.949", "H -2.409 -1.401 1.982", "H 0.090 1.768 -0.510", "H 3.188 -0.506 -1.337", "H 1.901 -0.324 -0.419"], "saddle 4": ["N 0.809 0.618 1.022", "Si 0.755 0.063 -0.705", "N -0.870 -0.669 -0.442", "F 0.840 -0.790 -2.199", "N 1.558 -2.541 0.299", "F 2.464 0.051 -0.754", "O -0.945 2.748 1.067", "O 0.468 1.555 -1.475", "O -2.768 1.280 -0.552", "H 1.742 0.888 1.336", "H 0.466 -0.064 1.698", "H 2.473 -2.495 0.752", "H -1.100 -1.409 -1.104", "H -2.081 0.527 -0.539", "H 1.677 -3.107 -0.543", "H -1.021 -1.051 0.491", "H -1.691 2.348 0.571", "H -3.553 0.911 -0.121", "H 0.947 -3.072 0.923", "H -0.289 1.985 1.141", "H 0.120 2.224 -0.867"], "the products' complex": ["N 2.405 -0.848 -1.520", "Si 0.918 -0.714 -0.638", "N 0.119 -2.026 0.227", "F 1.809 -0.315 0.812", "N 0.337 2.519 1.545", "F 0.019 -1.122 -2.074", "O -2.528 0.929 -0.835", "O 0.126 0.779 -0.607", "O -2.343 -1.068 1.203", "H -1.530 0.868 -0.835", "H 2.436 -1.284 -2.435", "H -0.207 -2.803 -0.346", "H 0.616 -2.394 1.037", "H 0.105 2.036 2.416", "H -0.314 3.304 1.464", "H -1.460 -1.413 0.891", "H -2.805 0.538 -1.677", "H -2.554 -0.376 0.543", "H 1.267 2.925 1.679", "H 3.298 -0.894 -1.040", "H 0.286 1.360 0.189"], "saddle 5": ["N 1.335 1.857 0.839", "Si 0.225 0.761 -0.010", "N 0.862 -0.853 0.916", "F 1.406 0.350 -1.193", "N -1.166 0.791 1.140", "F -0.798 -0.975 -1.084", "O -2.752 -1.386 0.622", "O 0.938 -2.265 -2.478", "O -0.645 1.718 -1.151", "H 2.098 2.237 0.280", "H 0.891 2.629 1.335", "H 0.758 -0.798 1.932", "H 0.337 -1.667 0.586", "H -2.284 -0.565 0.966", "H -1.742 1.623 1.011", "H 1.852 -1.023 0.724", "H -2.173 -1.513 -0.164", "H 1.702 -1.671 -2.428", "H -0.877 0.789 2.120", "H 0.245 -1.771 -1.949", "H -0.215 1.732 -2.016"], "intermediate 5": ["N -0.875 -1.397 -0.139", "Si 0.236 -0.086 -1.219", "N -0.875 1.240 -0.580", "F 1.120 -1.534 -1.653", "N 1.416 0.173 0.166", "F -0.913 -0.491 -2.483", "O 0.674 -0.812 2.508", "O 1.159 0.904 -2.350", "O -1.465 1.045 2.073", "H 2.346 -0.170 -0.079", "H -0.528 -1.531 0.813", "H -0.431 2.155 -0.677", "H -1.264 1.125 1.078", "H -0.877 -2.314 -0.591", "H 1.534 1.168 0.365", "H -1.736 1.305 -1.126", "H 1.366 -0.635 3.161", "H 0.707 0.960 -3.202", "H 1.031 -0.431 1.606", "H -0.776 0.424 2.388", "H -1.849 -1.097 -0.060"]}, "run_times": ["search by a learned potential (OrbMol-v2) plus a model of solvation, 3 runs (10 to 21 atoms): 122 to 885 s each on 16 vCPUs (AMD EPYC, Intel Xeon).", "convergence of saddles, with the descents to their ends, by B3LYP-D4 in C-PCM water, in PySCF, 13 runs (21 atoms): 188 to 568 s each on 8 vCPUs (AMD EPYC, Intel Xeon).", "relaxation of the lowest candidates by B3LYP-D4 in C-PCM water, in PySCF, 8 runs (21 atoms): 27 to 290 s each on 8 vCPUs (AMD EPYC, Intel Xeon).", "vibrations by B3LYP-D4 in C-PCM water, in PySCF, 12 runs (21 atoms): 263 to 532 s each on 16 vCPUs (AMD EPYC, Intel Xeon).", "def2-TZVPD single points in PySCF, in four functionals in SMD water, and in ωB97M-V also in C-PCM and a vacuum, 19 runs (2 to 21 atoms): 11 to 554 s each on 4 vCPUs (AMD EPYC, Intel Xeon).", "relaxation of the lowest candidates by B3LYP-D4 in C-PCM water, in PySCF, 5 runs (2 to 11 atoms): 12 to 149 s each on 4 vCPUs (AMD EPYC, Intel Xeon).", "vibrations by B3LYP-D4 in C-PCM water, in PySCF, 5 runs (2 to 11 atoms): 7 to 154 s each on 4 vCPUs (AMD EPYC, Intel Xeon).", "search by a learned potential (OrbMol-v2) plus a model of solvation, 3 runs (2 to 9 atoms): 11 to 204 s each on 4 vCPUs (AMD EPYC)."]}